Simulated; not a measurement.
{"formula": "Li3LaI6", "space_group": "C2", "property": "electric field gradients and quadrupole couplings", "method": {"name": "r²SCAN+rVV10", "program": "dft", "known_error": "In our tests on 74 crystals, 83 quadrupole couplings of various elements lay typically 10% from the measured ones, and within 25% four times in five, though small ones can be far off."}, "notes": ["The gradients are for atoms at rest. Vzz is the tensor's principal value of largest size. A coupling is the size of eQVzz/h, for the isotope's tabulated quadrupole moment Q (Stone, IAEA, INDC(NDS)-0833, 2021). A site's number counts its element's sites in the structure's order.", "Spin–orbit coupling is left out, which can move the gradients at and beside I. In our tests it moved some heavy elements' by next to nothing, and Bi's in Bi₂Se₃ by over half.", "The remaining notes are on the crystal's structure and ground state.", "The gap of a halide in r²SCAN+rVV10 is typically 25 to 35% too narrow, by our tests.", "With spin–orbit coupling a gap in r²SCAN+rVV10 is usually too narrow, so it needn't be nearer the real one than the gap without."], "caution": "Some of these results are doubtful; see the notes after them.", "values": {"sites": {"Li1": {"Vzz_1e21_V_per_m2": 0.046, "asymmetry": 0.13, "isotope": "7Li", "quadrupole_coupling_size_MHz": 0.044, "highest_NQR_line_MHz": 0.022}, "Li2": {"Vzz_1e21_V_per_m2": -0.024, "asymmetry": 0.7, "isotope": "7Li", "quadrupole_coupling_size_MHz": 0.024, "highest_NQR_line_MHz": 0.013}, "Li3": {"Vzz_1e21_V_per_m2": -0.012, "asymmetry": 0.07, "isotope": "7Li", "quadrupole_coupling_size_MHz": 0.012, "highest_NQR_line_MHz": 0.006}, "La": {"Vzz_1e21_V_per_m2": 1.98, "asymmetry": 0.25, "isotope": "139La", "quadrupole_coupling_size_MHz": 9.86, "highest_NQR_line_MHz": 2.1}, "I1": {"Vzz_1e21_V_per_m2": -4.73, "asymmetry": 0.99, "isotope": "127I", "quadrupole_coupling_size_MHz": 78.7, "highest_NQR_line_MHz": 20.8}, "I2": {"Vzz_1e21_V_per_m2": -5.88, "asymmetry": 0.65, "Vzz_axis": "towards a neighbouring Li", "isotope": "127I", "quadrupole_coupling_size_MHz": 97.8, "highest_NQR_line_MHz": 27.4}, "I3": {"Vzz_1e21_V_per_m2": 9.18, "asymmetry": 0.23, "Vzz_axis": "along its bonds to La and Li", "isotope": "127I", "quadrupole_coupling_size_MHz": 153, "highest_NQR_line_MHz": 45.4}}}, "structure": {"cell": {"a": 7.498, "b": 13.097, "c": 7.444, "beta": 109.73}, "sites": [["Li", "2a", 0, 0, 0], ["Li", "2a", 0, 0.3433, 0], ["Li", "2b", 0, 0.5095, 0.5], ["La", "2a", 0, 0.6691, 0], ["I", "4c", 0.2367, 0.1622, 0.2532], ["I", "4c", 0.2493, 0.4942, 0.2576], ["I", "4c", 0.2408, 0.3433, 0.7541]], "relaxed_in": "r²SCAN+rVV10", "starting_structure": "a calculated one, made by putting other elements into a structure from the Materials Project or the Crystallography Open Database and relaxing it with the learned potential PET-OMat"}, "ground_state": {"method": "r²SCAN+rVV10", "program": "dft", "energy_above_hull_meV_per_atom": 34, "magnetic_order": "none"}, "notes_on_the_results": {"notes": ["By Löwdin's projections, I1's p orbital along the axis of Vzz holds 1.86 electrons, and the two across it 1.81 each on average; I2's p orbital along the axis of Vzz holds 1.86 electrons, and the two across it 1.81 each on average; I3's p orbital along the axis of Vzz holds 1.77 electrons, and the two across it 1.87 each on average. These counts move charge from anions to cations, so they compare only between sites with like neighbours, and to about 0.03 electron. In our tests an imbalance of under 0.2 electron followed the gradient poorly.", "Where the asymmetry is near 1, Vzz's sign and axis say little."]}, "run_times": {"this_property": ["r²SCAN+rVV10 single point with electric field gradients (10 atoms, 5×5×5 k-mesh): 17 s on 16 vCPUs (Intel Xeon).", "r²SCAN+rVV10 single point (10 atoms, 5×5×5 k-mesh): 8 s on 16 vCPUs (AMD EPYC).", "Together these used 6.7 vCPU-minutes."]}}